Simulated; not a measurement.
{"formula": "Ni3Te2Se4", "space_group": "C2/m", "property": "surface energy and work function", "of": {"face": "(2 0 1)", "termination": "Se, with Te at 0.26 Å beneath it as cut"}, "method": {"name": "r²SCAN on a slab", "program": "dft"}, "notes": ["The cut breaks 5.0 Ni–Se (2.44 Å), 5.0 Te–Se (2.84 Å) and 2.5 Se–Se (2.45 Å) bonds per nm², for the two new faces together.", "The slab is bare and stoichiometric. A learned potential (PET-OMat) chose its cut and starting positions, from which r²SCAN relaxed it.", "The values leave out spin–orbit coupling.", "The remaining notes are on the crystal's structure and ground state.", "Without a U, r²SCAN can turn an insulating sulfide or selenide with moments into a metal, as r²SCAN did GaV₄S₈ in our tests, though most such metals had no gap in HSE06 either.", "r²SCAN can give a metal moments that are too large, or that the real one lacks, and can choose the wrong order."], "caution": "Some of these results are doubtful; see the notes after them.", "structure": {"cell": {"a": 18.99, "b": 3.717, "c": 4.999, "beta": 89.78}, "sites": [["Ni", "2a", 0, 0, 0], ["Ni", "4i", 0.3468, 0, 0.4716], ["Te", "4i", 0.2117, 0, 0.2526], ["Se", "4i", 0.1185, 0, 0.8097], ["Se", "4i", 0.4609, 0, 0.695]], "relaxed_in": "r²SCAN", "starting_structure": "a calculated one from the Open Quantum Materials Database", "slab": {"atoms": 54, "thickness_A": 13.3, "surface_cell": {"a": 3.72, "b": 21.43, "gamma": 90.0}}}, "values": {"surface_energy_J_per_m2": null, "work_function_eV": null}, "ground_state": {"method": "r²SCAN", "program": "dft", "energy_above_hull_meV_per_atom": 24, "magnetic_order": "antiferromagnetic"}, "notes_on_the_results": {"notes": ["The slab, or the cell that it's set against, may not have kept the crystal's state of spins and orbitals. So its figures are unreliable, and none is given as a value."], "on_the_method": {"known_error": "None applies, since it gives no value."}}, "run_times": {"this_property": ["The learned potential PET-OMat, first guess at the structure, which DFT may not use (18 atoms): 11 s on 4 vCPUs (AMD EPYC).", "The learned potential PET-OMat, screening and relaxations of candidate slabs, 3 runs (at most 96 atoms): from 53 s (1 face) to 5.7 min (13 faces) on 16 vCPUs, summing to 7.5 min.", "r²SCAN relaxation in a fixed cell, 6 runs (spin-polarised, cell with vacuum): from 2.3 min (36 atoms, 40 k-points, 5 steps) to 9.6 min (54 atoms, 20 k-points, 7 steps) on 16 vCPUs, summing to 32 min.", "r²SCAN single point, 10 runs (spin-polarised): from 80 s (18 atoms, 675 k-points) to 21 min (54 atoms, 45 k-points, cell with vacuum) on 16 vCPUs, summing to 50 min.", "Together these used 24 vCPU-hours.", "These runs were for 6 cuts of its faces together."]}}